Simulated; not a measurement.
{"formula": "Ba2NiTaO6", "space_group": "Fm-3m", "property": "band gap", "method": {"name": "HSE06, without phonons or spin–orbit coupling", "program": "dft", "known_error": "In our tests HSE06 and r²SCAN disagreed on which magnets are half-metals, as on Co₂MnSi and Co₂FeSi, and we have no test of one spin's gap against measurement."}, "notes": ["HSE06 exaggerates a metal's splitting of the spins, and can make a half-metal of one that really has no such gap, or no moments.", "The calculation keeps the crystal's symmetry, so it could miss a gap that needs orbitals or charges to order, or atoms to pair.", "The remaining notes are on the crystal's structure and ground state.", "r²SCAN+U can choose the wrong magnetic order, or give one to a crystal that really has none."], "caution": "The crystal's structure or ground state is in some doubt; see the notes after the results.", "values": {"band_gap_eV": 0.0, "gap_of_one_spin_eV": 4.4, "sizes_of_the_largest_moments_within_atomic_spheres_μB": {"Ni": 1.38}}, "structure": {"cell": {"a": 8.065}, "sites": [["Ba", "8c", 0.25, 0.25, 0.25], ["Ni", "4a", 0, 0, 0], ["Ta", "4b", 0.5, 0.5, 0.5], ["O", "24e", 0.2534, 0, 0]], "relaxed_in": "r²SCAN+U (U = 2.4 eV on Ni)", "starting_structure": "a calculated one from the Alexandria database"}, "ground_state": {"method": "r²SCAN+U", "program": "dft", "energy_above_hull_meV_per_atom": 68, "band_gap_eV": 0.0, "band_gap_with_spin_orbit_eV": 0.0, "magnetic_order": "ferromagnetic"}, "notes_on_the_results": {"notes": ["It is a half-metal in HSE06: the minority spin has a gap of 4.40 eV, with the Fermi level about 0.7 eV above the gap's lower edge.", "In r²SCAN+U it is a half-metal too.", "The remaining notes are on the crystal's structure and ground state.", "The crystal comes out as a metal with its U, which suits insulators: a U favours moments, and an order of charges or orbitals that would open a gap can be missed."]}, "run_times": {"this_property": ["HSE06 single point with band energies, 2 runs (10 atoms, 5×5×5 k-mesh, bands at 8 k-points, spin-polarised): 33 to 35 s each on 16 vCPUs.", "PBEsol+U single point, 2 runs (10 atoms, 3×3×3 k-mesh, spin-polarised): 5 to 6 s each on 4 vCPUs (AMD EPYC).", "PBEsol+U search for the lowest filling of the orbitals (10 atoms, 3×3×3 k-mesh, spin-polarised, light settings): 12 s on 4 vCPUs (AMD EPYC).", "Together these used 20 vCPU-minutes."]}}